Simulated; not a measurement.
{"material": "amorphous SiO₂/largely crystalline HfO₂ with an oxide layer of 50% Ac and 50% P", "family": "dipole layers between amorphous silica and largely crystalline hafnia", "design": {"dopant": "P", "codopant": "Ac", "share": 50}, "added_cations_1e14_per_cm2": {"Ac": 3.63, "P": 3.63}, "method": "Learned potentials made this structure. NEP89 quenched the two films, and PET-MAD relaxed them, and then, with every mass set to 25 u, melted the middle of the stack at 5000 K, held it at 3200 K for 4.5 ps, cooled it to 1400 K in 9 ps and then to 100 K, and relaxed it. r²SCAN at 500 eV (PAW, Γ point, dipole correction) then relaxed it for up to 12 steps, towards 0.12 eV/Å. Atoms tagged 0 stayed where the potentials put them, and those tagged 2 moved as one body. The undoped stacks' and crystalline oxides' values were calculated beforehand in the DFT code, with the same PAW files. A threshold shift is the vacuum step of a blank, which is the same stack with a layer of HfO₂, less this stack's. In trials with P alone, no chain of bonds joined the silica to the hafnia in 3 of 16 cells. The shift of such a cell is that of two separate faces with the oxide between them, and not of a bonded gate stack.", "check_against_measurements": "This method missed its check: for six elements, differences between mean shifts were 0.32 V off, where 0.25 was allowed and predicting no change gives 0.44. That supports a large change's direction, and not its size. The other quantities are unchecked. No measured shift was compared for Ac. No measured shift was compared for P.", "limits": "There is no silicon channel, gate metal or fixed charge, and the layer was put at the interface by hand. The potentials have no explicit long-range electrostatics. PET-MAD's energies favour large dipoles more than r²SCAN's do, so it probably exaggerates differences between layers. The slab's free faces can set its gap. The melt's height is fixed by an assumed volume for each oxide, which the added thickness mostly repeats.", "note": "This is one small glass. Its step scatters from glass to glass by 0.6 to 1.2 V, depending on the layer, so only the mean of many is a prediction. A state's shares are as the DFT code divides it among the atoms, and another division would give other shares.", "zero_of_the_shifts": "The blank only adds HfO₂ to HfO₂, which should shift nothing, yet its vacuum step lies 0.26 ± 0.05 V from that of the stack with no layer, for an unknown cause. So the zero of these shifts is unsure by about that much, and those from the blank were mostly more negative than the measured ones.", "threshold_shift_of_all_cells_V": {"mean": -0.328, "standard_error": 0.091, "cells": 127, "mean_from_the_stack_with_no_layer": -0.067}, "r2SCAN": {"vacuum_step_hafnia_less_silica_eV": -0.656, "slab_gap_eV": 3.709, "highest_filled_state_shares": {"Si": 0.0, "O": 0.95, "Hf": 0.05, "P": 0.0, "Ac": 0.0}, "lowest_empty_state_shares": {"Si": 0.0, "O": 0.43, "Hf": 0.54, "P": 0.0, "Ac": 0.03}, "threshold_shift_V": -0.971, "largest_force_left_eV_per_angstrom": 0.083, "dopants": {"Ac": {"effective_coordination_number": 5.01, "oxygen_bond_angstrom": 2.516, "share_of_its_oxygens_on_Si": 0.4, "share_of_its_oxygens_on_Hf": 0.6}, "P": {"effective_coordination_number": 3.91, "oxygen_bond_angstrom": 1.534, "share_of_its_oxygens_on_Si": 0.27, "share_of_its_oxygens_on_Hf": 0.47}}, "Si_O_Si_bridges": 41, "oxygens_on_one_Si": 14, "O_O_bonds": 0}, "structure_from_the_learned_potentials": {"cell_angstrom": [10.5, 10.5, 30.0], "elements": "Si Si O O Si O O Si O Si Si Si O O O O Si Si O O O O Si O O O O O Si O Si O O O O O Si O Si O Si O O O O O O O O O Si O Si Si Si Si O Si O O O O O Si Si O O O O O O Si O O O O O O Hf O O O O O Hf O O Hf O Hf O O Hf O O O Hf Hf O Hf Hf O O Hf O O O O Hf Hf O Hf Hf Hf O O O O Hf O O O O O O O Hf O Hf Hf O O Hf O O O O Hf Hf Hf O Hf O O P Ac O O O O O O O P Ac O O Ac O O P P O Ac O O O O", "tags": "100111101110010111010010101001011010100111000111111010001110000100111010112212212112222221111121121222211212222121211112221111112122212121211122111111111111111111111111", "positions_angstrom": [[7.439, 0.471, 13.518], [10.06, 7.42, 6.198], [2.42, 7.739, 7.336], [3.8, 8.076, 9.626], [10.282, 0.947, 12.493], [0.247, 3.347, 9.18], [6.246, 5.217, 10.2], [6.4, 3.985, 6.744], [6.841, 9.489, 13.502], [1.977, 1.725, 14.447], [10.307, 8.252, 16.363], [7.18, 6.887, 5.892], [9.618, 8.591, 7.25], [0.487, 1.436, 13.86], [2.889, 2.609, 8.26], [0.828, 9.337, 9.676], [9.576, 2.61, 10.059], [7.667, 4.837, 9.485], [6.654, 5.325, 5.802], [7.405, 7.498, 11.875], [2.307, 5.9, 5.541], [6.117, 7.909, 5.161], [4.913, 4.894, 11.027], [0.992, 3.598, 6.735], [4.051, 4.003, 9.965], [8.722, 7.001, 5.332], [10.047, 7.798, 11.272], [6.251, 1.048, 8.308], [8.091, 9.01, 7.615], [5.095, 3.914, 12.296], [3.432, 8.661, 8.187], [10.368, 2.112, 11.382], [3.224, 1.458, 13.503], [0.709, 1.144, 8.182], [6.466, 0.6, 10.82], [4.889, 4.062, 7.314], [8.769, 6.827, 11.309], [2.571, 5.163, 8.015], [4.986, 8.916, 5.786], [2.251, 8.201, 11.695], [1.614, 0.17, 9.151], [0.512, 10.046, 12.194], [0.806, 8.001, 5.294], [0.138, 6.085, 6.959], [6.625, 2.439, 6.163], [0.375, 9.06, 17.686], [8.713, 1.388, 9.425], [1.127, 6.223, 13.194], [8.7, 0.642, 12.558], [8.532, 6.188, 9.831], [3.736, 7.779, 11.176], [2.778, 10.134, 8.179], [0.78, 8.822, 11.205], [1.266, 2.675, 8.069], [3.678, 4.028, 8.381], [6.469, 0.862, 6.684], [4.875, 8.611, 11.999], [6.253, 8.118, 12.867], [6.242, 1.543, 13.408], [7.447, 4.266, 7.944], [7.717, 10.283, 6.627], [4.834, 8.659, 7.392], [3.55, 8.438, 5.1], [7.316, 0.533, 9.49], [1.484, 5.181, 6.789], [7.299, 7.582, 7.377], [8.418, 3.707, 10.357], [7.798, 9.504, 9.12], [9.752, 6.919, 17.064], [5.354, 0.035, 5.759], [2.302, 0.865, 10.41], [2.321, 7.546, 5.722], [2.537, 0.977, 21.238], [9.537, 0.842, 17.06], [3.623, 4.422, 24.849], [6.069, 7.917, 24.897], [3.959, 2.04, 18.902], [6.388, 6.165, 23.085], [7.505, 0.917, 23.365], [2.52, 7.744, 21.233], [3.668, 6.162, 22.889], [5.73, 7.116, 13.988], [4.3, 10.359, 17.109], [8.922, 9.664, 22.888], [7.506, 4.416, 23.371], [8.876, 7.917, 24.846], [3.622, 0.918, 24.84], [2.257, 7.914, 23.367], [6.064, 0.912, 24.89], [10.136, 0.112, 18.948], [4.714, 4.308, 20.561], [2.315, 4.646, 21.265], [2.274, 9.616, 20.505], [0.376, 9.348, 20.359], [8.87, 0.919, 24.841], [4.958, 6.727, 19.457], [5.49, 1.089, 18.002], [10.17, 6.165, 24.474], [2.934, 8.873, 18.825], [2.257, 4.416, 23.371], [4.922, 9.663, 24.468], [6.387, 2.667, 23.083], [1.142, 9.666, 23.087], [3.647, 6.072, 20.888], [3.308, 3.986, 17.276], [6.067, 4.412, 24.9], [1.641, 3.129, 19.475], [8.916, 2.67, 22.889], [4.919, 6.163, 24.476], [2.254, 0.917, 23.369], [3.667, 2.673, 22.89], [4.865, 8.296, 18.046], [7.508, 7.914, 23.37], [6.385, 4.8, 19.458], [1.138, 6.164, 23.08], [6.833, 2.779, 19.162], [8.913, 9.184, 15.954], [7.482, 7.794, 21.211], [8.228, 2.592, 20.678], [8.874, 4.422, 24.846], [3.67, 9.662, 22.884], [1.137, 2.665, 23.079], [8.487, 9.415, 19.3], [7.365, 0.926, 21.271], [6.386, 7.886, 17.027], [7.625, 4.464, 21.107], [2.046, 2.416, 17.788], [1.628, 0.554, 18.511], [10.169, 9.664, 24.476], [2.293, 9.627, 16.964], [0.819, 7.913, 24.896], [0.813, 0.917, 24.898], [4.919, 2.665, 24.476], [3.527, 7.974, 16.536], [0.817, 4.413, 24.897], [7.879, 5.847, 18.721], [3.626, 7.916, 24.839], [3.186, 2.834, 20.668], [10.168, 2.666, 24.474], [5.797, 3.36, 14.128], [5.258, 2.638, 16.294], [7.053, 9.584, 20.607], [6.393, 9.664, 23.077], [8.916, 6.167, 22.888], [4.657, 4.055, 16.625], [7.619, 6.255, 16.05], [5.572, 9.922, 19.342], [1.673, 5.586, 15.802], [1.958, 3.401, 14.642], [1.164, 8.551, 15.472], [9.733, 1.86, 19.76], [4.056, 6.207, 11.483], [9.277, 5.647, 12.401], [10.217, 5.978, 13.617], [4.315, 1.309, 11.415], [9.526, 7.046, 14.432], [2.099, 1.06, 15.944], [9.401, 7.103, 19.87], [10.227, 4.614, 14.535], [7.142, 0.234, 17.101], [8.435, 0.134, 16.31], [0.99, 4.298, 15.484], [5.671, 4.841, 17.445], [3.168, 6.916, 14.507], [4.531, 4.705, 15.221], [8.145, 0.83, 14.971], [7.309, 4.258, 14.598], [0.562, 3.476, 16.683]]}, "structure_after_r2SCAN": {"cell_angstrom": [10.5, 10.5, 30.0], "elements": "Si Si O O Si O O Si O Si Si Si O O O O Si Si O O O O Si O O O O O Si O Si O O O O O Si O Si O Si O O O O O O O O O Si O Si Si Si Si O Si O O O O O Si Si O O O O O O Si O O O O O O Hf O O O O O Hf O O Hf O Hf O O Hf O O O Hf Hf O Hf Hf O O Hf O O O O Hf Hf O Hf Hf Hf O O O O Hf O O O O O O O Hf O Hf Hf O O Hf O O O O Hf Hf Hf O Hf O O P Ac O O O O O O O P Ac O O Ac O O P P O Ac O O O O", "tags": "100111101110010111010010101001011010100111000111111010001110000100111010112212212112222221111121121222211212222121211112221111112122212121211122111111111111111111111111", "positions_angstrom": [[7.312, 0.574, 13.566], [10.06, 7.42, 6.198], [2.42, 7.739, 7.336], [3.775, 8.068, 9.624], [10.22, 0.955, 12.53], [0.245, 3.336, 9.184], [6.198, 5.137, 10.238], [6.4, 3.985, 6.744], [6.689, 9.598, 13.508], [1.842, 1.978, 14.571], [9.913, 8.526, 16.64], [7.18, 6.887, 5.892], [9.618, 8.591, 7.25], [0.48, 1.472, 13.848], [2.889, 2.609, 8.26], [0.775, 9.37, 9.668], [9.558, 2.609, 10.058], [7.622, 4.833, 9.502], [6.654, 5.325, 5.802], [7.193, 7.595, 11.842], [2.307, 5.9, 5.541], [6.117, 7.909, 5.161], [4.841, 4.902, 11.06], [0.992, 3.598, 6.735], [3.991, 4.028, 9.971], [8.722, 7.001, 5.332], [9.849, 7.9, 11.217], [6.251, 1.048, 8.308], [8.091, 9.01, 7.615], [4.95, 3.947, 12.343], [3.432, 8.661, 8.187], [10.318, 2.089, 11.386], [3.224, 1.848, 13.767], [0.709, 1.144, 8.182], [6.425, 0.634, 10.83], [4.889, 4.062, 7.314], [8.573, 6.925, 11.296], [2.571, 5.163, 8.015], [4.986, 8.916, 5.786], [2.11, 8.14, 11.647], [1.614, 0.175, 9.159], [0.429, 10.039, 12.213], [0.806, 8.001, 5.294], [0.138, 6.085, 6.959], [6.625, 2.439, 6.163], [-0.025, 9.313, 17.963], [8.682, 1.395, 9.428], [0.762, 6.536, 13.356], [8.636, 0.696, 12.68], [8.396, 6.237, 9.828], [3.632, 7.796, 11.176], [2.778, 10.134, 8.179], [0.655, 8.832, 11.186], [1.266, 2.675, 8.069], [3.678, 4.028, 8.381], [6.469, 0.862, 6.684], [4.691, 8.695, 12.038], [6.089, 8.218, 12.9], [6.122, 1.652, 13.422], [7.447, 4.266, 7.944], [7.717, 10.283, 6.627], [4.834, 8.659, 7.392], [3.55, 8.438, 5.1], [7.287, 0.536, 9.507], [1.484, 5.181, 6.789], [7.299, 7.582, 7.377], [8.428, 3.733, 10.353], [7.778, 9.51, 9.115], [9.387, 7.142, 17.223], [5.354, 0.035, 5.759], [2.296, 0.856, 10.426], [2.321, 7.546, 5.722], [2.058, 1.356, 21.393], [9.161, 1.087, 17.214], [3.118, 4.801, 24.999], [5.563, 8.295, 25.047], [3.541, 2.343, 19.068], [5.882, 6.543, 23.235], [6.999, 1.295, 23.515], [2.043, 8.094, 21.389], [3.162, 6.54, 23.039], [5.557, 7.255, 14.046], [3.911, 10.648, 17.292], [8.416, 10.043, 23.038], [7.0, 4.794, 23.521], [8.37, 8.296, 24.996], [3.116, 1.296, 24.99], [1.751, 8.292, 23.517], [5.558, 1.291, 25.04], [9.728, 0.467, 19.146], [4.237, 4.656, 20.726], [1.843, 5.008, 21.415], [1.869, 9.976, 20.663], [-0.03, 9.751, 20.565], [8.364, 1.297, 24.991], [4.521, 7.022, 19.597], [5.092, 1.403, 18.16], [9.664, 6.543, 24.624], [2.546, 9.181, 19.003], [1.751, 4.794, 23.521], [4.416, 10.041, 24.618], [5.881, 3.045, 23.233], [0.636, 10.044, 23.237], [3.176, 6.428, 21.038], [2.919, 4.206, 17.308], [5.562, 4.79, 25.05], [1.227, 3.506, 19.564], [8.41, 3.048, 23.039], [4.413, 6.542, 24.626], [1.748, 1.295, 23.519], [3.161, 3.051, 23.04], [4.487, 8.618, 18.18], [7.003, 8.293, 23.52], [5.894, 5.153, 19.566], [0.632, 6.543, 23.23], [6.367, 3.102, 19.289], [8.489, 9.384, 16.232], [7.002, 8.161, 21.37], [7.742, 2.96, 20.81], [8.368, 4.801, 24.996], [3.164, 10.041, 23.034], [0.631, 3.044, 23.229], [8.078, 9.784, 19.456], [6.87, 1.319, 21.43], [5.958, 8.123, 17.147], [7.114, 4.818, 21.246], [1.655, 2.704, 17.92], [1.219, 0.864, 18.668], [9.663, 10.043, 24.626], [1.894, 9.904, 17.144], [0.313, 8.291, 25.046], [0.307, 1.295, 25.048], [4.413, 3.044, 24.626], [3.126, 8.293, 16.673], [0.311, 4.791, 25.047], [7.411, 6.141, 18.844], [3.12, 8.294, 24.989], [2.729, 3.194, 20.806], [9.662, 3.044, 24.624], [5.449, 3.377, 14.254], [4.878, 2.85, 16.425], [6.669, 9.956, 20.773], [5.887, 10.042, 23.227], [8.41, 6.545, 23.038], [4.276, 4.283, 16.674], [7.222, 6.45, 16.133], [5.214, 10.237, 19.481], [1.323, 5.809, 15.9], [1.596, 3.633, 14.707], [0.716, 8.84, 15.698], [9.266, 2.218, 19.916], [4.01, 6.24, 11.47], [9.054, 5.765, 12.406], [9.847, 6.193, 13.699], [4.271, 1.398, 11.526], [9.018, 7.204, 14.432], [1.824, 1.341, 16.085], [8.963, 7.425, 19.962], [9.888, 4.836, 14.615], [6.736, 0.565, 17.177], [8.061, 0.37, 16.464], [0.642, 4.524, 15.566], [5.24, 5.093, 17.528], [2.832, 7.174, 14.637], [4.185, 4.89, 15.258], [7.914, 0.959, 15.057], [6.917, 4.303, 14.785], [0.186, 3.704, 16.756]]}, "run_times": ["melt and quench of 2 cells with the learned potential PET-MAD, 64 runs (168 atoms): 2,144 to 7,727 s each on 4 vCPUs (AMD EPYC, Intel Xeon).", "r²SCAN relaxation, 127 runs (168 atoms): 392 to 2,006 s each on 16 vCPUs (AMD EPYC, Intel Xeon).", "HSE06 single point, 4 runs (168 atoms): 931 to 1,715 s each on 16 vCPUs (AMD EPYC, Intel Xeon)."]}